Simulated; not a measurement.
{"formula": "Al2CTe", "space_group": "I-42d", "property": "Seebeck coefficient against doping and temperature", "of": {"carriers": "holes"}, "method": {"name": "Boltzmann equation at a constant relaxation time, on r²SCAN's bands with spin–orbit coupling", "program": "The DFT code and BoltzTraP2 26.3.1", "known_error": "In our tests on 18 doped crystals with gaps under 1 eV in r²SCAN, it missed 76 measured coefficients by 24 μV/K in the median, and nine in ten by under 100."}, "notes": ["BoltzTraP2 interpolated the bands from 219 k-points that symmetry leaves distinct, and misses further points near the edges by about 1 meV.", "Each mass is that of one parabolic band with as many holes and the same conductivity or Seebeck coefficient. Those are of the holes alone, and count the undoped crystal's own among them.", "The values without an axis are for grains of all orientations side by side.", "While one sign of carrier conducts, the coefficient depends on how the relaxation time changes with energy, and not on its length. The second set of values has scattering in proportion to the density of states, which in doped crystals missed measurements by more, nearly always falling short, and sometimes had the wrong sign.", "Doping only moves the Fermi level in the static crystal's bands, which is crude at 10²¹ per cm³. Phonon drag and polarons are left out, and whether the crystal can be so doped or so heated isn't calculated.", "The remaining notes are on the crystal's structure and ground state.", "With spin–orbit coupling a gap in r²SCAN is usually too narrow, so it needn't be nearer the real one than the gap without."], "caution": "Some of these results are doubtful; see the notes after them.", "structure": {"cell": {"a": 5.453, "c": 10.042}, "sites": [["Al", "8d", 0.1352, 0.25, 0.125], ["C", "4a", 0, 0, 0], ["Te", "4b", 0, 0, 0.5]], "relaxed_in": "r²SCAN", "starting_structure": "a calculated one from the Alexandria database"}, "values": {"net_doping_per_cm3": [1e+18, 1e+19, 1e+20, 1e+21], "seebeck_coefficient_microvolt_per_K": {"300 K": [550, 360, 204, 83], "600 K": [699, 501, 310, 139], "900 K": [618, 558, 363, 176]}, "seebeck_coefficient_with_scattering_by_density_of_states_microvolt_per_K": {"300 K": [396, 209, 88, 53], "600 K": [565, 370, 197, 91], "900 K": [-196, 437, 272, 122]}, "seebeck_coefficient_by_axis_microvolt_per_K": {"a": {"300 K": [564, 372, 208, 83], "600 K": [700, 503, 311, 138], "900 K": [584, 556, 362, 174]}, "c": {"300 K": [529, 341, 198, 85], "600 K": [695, 498, 309, 141], "900 K": [680, 560, 365, 180]}}, "conductivity_over_relaxation_time_1e18_per_ohm_m_s": {"300 K": [0.03, 0.29, 2.7, 27], "600 K": [0.027, 0.27, 2.7, 26], "900 K": [0.029, 0.26, 2.6, 25]}, "conductivity_over_relaxation_time_by_axis_1e18_per_ohm_m_s": {"a": {"300 K": [0.027, 0.26, 2.6, 26], "600 K": [0.026, 0.26, 2.6, 25], "900 K": [0.028, 0.24, 2.4, 23]}, "c": {"300 K": [0.036, 0.35, 3.0, 30], "600 K": [0.03, 0.3, 3.0, 29], "900 K": [0.031, 0.29, 2.9, 28]}}, "undoped_seebeck_coefficient_microvolt_per_K": {"600 K": -419, "900 K": -272}, "undoped_seebeck_coefficient_with_scattering_by_density_of_states_microvolt_per_K": {"600 K": -821, "900 K": -558}, "undoped_seebeck_coefficient_by_axis_microvolt_per_K": {"a": {"600 K": -508, "900 K": -336}, "c": {"600 K": -133, "900 K": -70}}, "undoped_conductivity_over_relaxation_time_1e18_per_ohm_m_s": {"600 K": 0.00041, "900 K": 0.019}, "undoped_conductivity_over_relaxation_time_by_axis_1e18_per_ohm_m_s": {"a": {"600 K": 0.00047, "900 K": 0.022}, "c": {"600 K": 0.00029, "900 K": 0.014}}, "undoped_carriers_of_each_sign_per_cm3": {"600 K": 3600000000000000.0, "900 K": 1.8e+17}, "fermi_level_below_the_valence_band_top_eV": {"300 K": [-0.08, -0.02, 0.05, 0.18], "600 K": [-0.25, -0.13, -0.01, 0.16], "900 K": [-0.45, -0.27, -0.09, 0.13]}, "conductivity_mass_in_electron_masses": {"300 K": [0.94, 0.96, 1.0, 1.0], "600 K": [1.0, 1.0, 1.0, 1.1], "900 K": [1.1, 1.1, 1.1, 1.1]}, "seebeck_mass_in_electron_masses": {"300 K": [1.6, 1.6, 2.1, 2.9], "600 K": [2.5, 2.5, 2.6, 2.8], "900 K": [2.6, 2.6, 2.6, 2.6]}, "highest_power_factor_over_relaxation_time_1e10_W_per_m_K2_s": {"300 K": 20, "600 K": 51, "900 K": 77}, "doping_at_that_power_factor_per_cm3": {"300 K": 7e+20, "600 K": 1e+21, "900 K": 1e+21}, "seebeck_coefficient_at_that_power_factor_microvolt_per_K": {"300 K": 101, "600 K": 142, "900 K": 176}, "gap_of_these_bands_eV": 0.97}, "ground_state": {"method": "r²SCAN", "program": "dft", "energy_above_hull_meV_per_atom": 103, "magnetic_order": "none"}, "notes_on_the_results": {"notes": ["The undoped crystal's own electrons and holes change the coefficient by 10 μV/K or more up to 10¹⁸ per cm³ at 900 K, and the second set's often at heavier doping and lower temperature too. Those values hang on the gap, and on giving electrons and holes the same relaxation time. r²SCAN usually makes a gap too narrow. HSE06 gives these bands a gap of 1.26 eV.", "The bands have a gap of 0.97 eV, against a gap of 1.08 eV without spin–orbit coupling.", "Within 0.3 eV of their top, the valence bands have maxima at Γ (one valley) and at Γ (one valley, 0.07 eV lower).", "The undoped values hang on the gap, and the coefficient above all on the assumption that electrons and holes have the same relaxation time. At 600 K they hold only for a perfect crystal, since a real one's defects can outnumber so few carriers. At 300 K the gap is too wide for the sums to give them.", "The highest power factor is sought among the dopings of 10¹⁷ to 10²¹ per cm³ that give the coefficient the carriers' own sign, and leave the Fermi level within 0.5 eV of the gap. At 900 K it is still rising at one of those limits.", "The remaining notes are on the crystal's structure and ground state.", "Without spin–orbit coupling, a narrow gap in r²SCAN of a compound of Sb, Te, Hg or Tl can be too wide as well as too narrow."]}, "run_times": {"this_property": ["r²SCAN+SOC single point with band energies, 3 runs (8 atoms, 75 k-points): from 8 s (bands at 30 k-points) to 17 s (bands at 127 k-points) on 16 vCPUs (AMD EPYC), summing to 39 s.", "BoltzTraP2, band interpolation and Boltzmann transport (8 atoms, 10 bands, 219 irreducible k-points): 5 s on 4 vCPUs (AMD EPYC).", "BoltzTraP2, band interpolation and search for valleys (8 atoms, 10 bands, 219 irreducible k-points): 3 s on 4 vCPUs (AMD EPYC).", "Together these used 11 vCPU-minutes."]}}